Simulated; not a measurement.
{"formula": "NiPdCu6", "space_group": "P4/mmm", "property": "orbital make-up of the electronic states", "method": {"name": "r²SCAN, with Löwdin's projections of the states", "program": "our DFT code", "known_error": "In our tests on 61 crystals, our DFT code and VASP agreed within 0.05 eV on a centre and 1 point on a share nine times in ten, but another choice of orbitals often changes a share by 10 to 60% of itself, and typically moves a centre by 0.1 eV, or by 0.3 for an early metal's d and 0.7 for a metal's p."}, "notes": ["Our DFT code projects the states on free atoms' orbitals, made orthogonal by Löwdin's method, and our own script averages over energy, so counts and shares are approximate.", "A shell's centre is the mean energy of the middle 80% of its filled states, over all its element's atoms, and its marks are the means around their 10% and 90% points. Its count includes its share of the bonds, so a formally empty shell has one too.", "Energies are from the Fermi level, and states are counted down to −12 eV. A shell may have gaps between its marks, so its centre is a mean and needn't be a level. Weight in a distant band can pull a mark far out, and the centre too.", "Densities of states are of both spins, and are converged to about 5%, except beside narrow peaks and in dips. Those at the Fermi level are averaged over about 0.1 eV, so beside a steep edge they take in its tail."], "caution": "Some of these results are doubtful; see the notes after them.", "values": {"filled_shells": {"Ni 3d": {"electrons_per_atom": 9.0, "centre_eV": -1.22, "lower_mark_eV": -3.5, "upper_mark_eV": -0.4}, "Pd 4d": {"electrons_per_atom": 9.5, "centre_eV": -3.02, "lower_mark_eV": -5.0, "upper_mark_eV": -1.1}, "Cu 3d": {"electrons_per_atom": 9.8, "centre_eV": -2.69, "lower_mark_eV": -4.3, "upper_mark_eV": -1.2}}, "states_at_the_fermi_level_per_eV_per_atom": 0.43, "mean_states_per_eV_per_atom_in_ranges_from_the_fermi_level": {"−1.5 to 0 eV": 1.6, "−0.3 to 0 eV": 0.52, "0 to 0.3 eV": 0.35, "0 to 1.5 eV": 0.26}, "shares_at_the_fermi_level_percent": {"Cu 3d": 31, "Ni 3d": 20, "Pd 4d": 5, "the rest": 45}, "states_at_the_fermi_level_per_eV_per_atom_of_its_element": {"Ni 3d": 0.68, "Pd 4d": 0.17, "Cu 3d": 0.18}}, "structure": {"cell": {"a": 3.616, "c": 7.197}, "sites": [["Ni", "1a", 0, 0, 0], ["Pd", "1b", 0, 0, 0.5], ["Cu", "1c", 0.5, 0.5, 0], ["Cu", "1d", 0.5, 0.5, 0.5], ["Cu", "4i", 0, 0.5, 0.2391]], "relaxed_in": "r²SCAN", "starting_structure": "a calculated one from the Alexandria database"}, "ground_state": {"method": "r²SCAN", "program": "our DFT code", "energy_above_hull_meV_per_atom": 23, "magnetic_order": "none"}, "notes_on_the_results": {"notes": ["Within 1.5 eV of the Fermi level the density of states, per eV and atom and averaged over about 0.1 eV, is highest (2.76) at −1.35 eV. Within 1.5 eV of the Fermi level it is lowest (0.19) at +0.80 eV.", "The rest of the states lies in shells that aren't named, such as most elements' outer s, or in no orbital, as between the atoms. At the Fermi level it is so large that the named shells are a poor description. Most metals' empty p shells aren't projected on, so their neighbours' counts and shares take in part of that weight."]}, "run_times": {"this_property": ["Our DFT code, r²SCAN single point with density of states (8 atoms, 500 k-points, 2,916-point k-mesh for the density of states): 52 s on 4 vCPUs (AMD EPYC)."]}}